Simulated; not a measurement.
{"property": "adsorption energy", "adsorbate": "WCl6", "adsorbate_name": "tungsten hexachloride", "adsorbate_formula": "Cl6W", "surface": "amorphous SiO₂ with 4.1 OH per nm²", "series": ["Adsorption of compounds of W on amorphous SiO₂ with 4.1 OH per nm², changing the ligands", "Adsorption of WCl6 on hydroxylated amorphous oxides, changing the oxide", "Adsorption of WCl6 on hydroxylated SiO₂, changing its form and face", "Adsorption of WCl6 on the metals, nitrides and oxides that meet in selective deposition, changing the surface"], "definition": "The energy of the slab with one adsorbate, less those of the relaxed clean slab and the free adsorbate, so that a negative one means binding. It has no zero-point, thermal or spin–orbit term.", "method": "Plane-wave PAW DFT, with a dipole correction and Gaussian smearing of 0.01 eV, extrapolated to none. r²SCAN+rVV10 relaxed the slabs at a cutoff of 570 eV with the Γ point. rev-vdW-DF2, RPBE-D3, HSE06-D3 and ωB97M-V are self-consistent single points on those structures, at 510 eV (570 for ωB97M-V). D3 is the dftd3 library's, with zero damping for RPBE and Becke–Johnson damping for HSE06. The free adsorbate is in a box, at Γ. The DFT code's cutoffs are the middle of a smooth edge, and its single points have its search for lower electronic states. The slab's runs have no spin, and that with the adsorbate was tested for a magnetic state.", "slab": "The slab was cut from a glass that the learned potential PET-MAD-S 1.6 quenched from the melt, and that r²SCAN+rVV10 relaxed to zero stress. Its lower part is held, and the cut bonds there are capped with H or OH. That potential chose which silanols to condense, and annealed the top, and r²SCAN+rVV10 then chose among several forms. Its cell has 60 O, 29 Si and 12 H, and one adsorbate on one side, which is 0.69 per nm².", "search": "The learned potential PET-MAD with D3 and another learned potential proposed poses from 240 starts and 48 further moves. DFT took a few steps in 10 trials, and went on to relax 5. The search was for the whole molecule, and didn't look for its reactions, whose products may lie much lower. Starts were put in contact, so a barrier may lie between the gas and a structure here.", "known_errors": "Against 14 measured energies of small molecules on hydroxylated silica, r²SCAN+rVV10 failed our check. It missed them by 0.51 eV on average (95% of their mean), mostly binding too strongly, and changes between like cases by 0.30 eV (326%). The other methods' errors in the energies were 83% in rev-vdW-DF2, 78% in RPBE-D3, 101% in HSE06-D3 and 93% in ωB97M-V. All but one of those cases set a powder against the best site of a small patch of glass, which has deep hollows and strained Si. They leave out additions across a Si–O bond, by a rule made after the first results. On quartz, the one crystal, r²SCAN+rVV10's error was 5%. None of those adsorbates had Cl or W. In 76 adsorptions of molecules on silicon and, less often, its oxide and nitride, mostly weak ones, the mean differences from our values corrected to CCSD(T) were 8% (0.05 eV) for r²SCAN+rVV10, 10% for rev-vdW-DF2, 12% for ωB97M-V, 15% for RPBE-D3 and 17% for HSE06-D3. In 70 random cases, two searches that were at least as thorough as this one differed by over 0.05 eV in five (by up to 1.2 eV, or about 50%), and in a sixth only one of them found a minimum with the molecule whole. So a lower structure is missed in a few per cent or more. In 25 cases, 1.3 to 2 times the area moved the energy by 0.02 eV on average (1%), and 0.19 at most. In 27 cases on nine crystalline faces, a slab half as thick again moved it by 0.01 eV on average (1%) and 0.08 at most, but on rutile TiO₂(110) the thickness moved it by up to 0.3 eV (12%). ", "notes": ["This is one patch of 1.5 nm² of one glass, whose sites differ from each other and from other patches'. It has strained small rings, and hollows about 5 Å deep.", "The energies here count from a higher, metastable form."], "adsorption_energy_eV": {"r²SCAN+rVV10": -0.79, "rev-vdW-DF2": -0.72, "RPBE-D3": -0.79, "HSE06-D3": -1.03, "ωB97M-V": -0.85}, "agreement": "The 5 functionals agree on the sign. They span 0.31 eV, or 39% of r²SCAN+rVV10's value.", "log10_of_the_desorption_rate_per_s": {"about": "Only an estimate, which takes the binding energy for the barrier. Its prefactor of 1e16 per second is assumed, and could be off by two or three powers of ten. Each 0.1 eV of error in the energy is about another, and r²SCAN+rVV10 mostly binds too strongly, so the true rate is probably higher, and may lie outside the range. A reaction may come first.", "150 °C": {"r²SCAN+rVV10": 7, "range_over_the_functionals": [4, 7]}, "300 °C": {"r²SCAN+rVV10": 9, "range_over_the_functionals": [7, 10]}}, "in_r²SCAN+rVV10": {"geometry": {"about": "A bond here is a distance within 0.4 Å of the sum of two covalent radii, or 0.3 Å with H.", "binding": "No atom of it is within bonding distance of the surface. It accepts 2 hydrogen bonds.", "hydrogen_bonds_ang": [{"surface O–H···Cl": 2.22}, {"surface O–H···Cl": 2.41}], "height_of_its_lowest_Cl_over_the_outermost_O_ang": -1.38, "its_most_changed_bonds_free_and_adsorbed_ang": {"W–Cl": [[2.291, 2.396], [2.291, 2.244], [2.291, 2.263], [2.291, 2.274]]}, "largest_move_in_the_slab_but_for_H_ang": {"O": 0.27}, "shortest_distance_to_its_periodic_images_ang": 7.73}, "parts_of_the_energy_eV": {"straining_the_slab": 0.13, "straining_the_adsorbate": 0.1, "joining_the_two_in_those_shapes": -1.02}, "rVV10's_term_within_the_whole_eV": -0.51, "bader_charges_e": {"net_on_the_adsorbate's_atoms": 0.03, "at_its_closest_bonds_before_and_after": {"surface H (which had bonds to 1 O)": [0.62, 0.62], "adsorbate Cl (which had bonds to 1 W)": [-0.42, -0.55]}}, "dipole_of_the_free_adsorbate_debye": 0.0, "shift_of_the_vacuum_level_on_adsorption_eV": -0.07, "other_relaxed_structures": [{"binding": "No atom of it is within bonding distance of the surface, and it has no ordinary hydrogen bond.", "energy_from_the_same_zero_eV": -0.5}], "structure": {"about": "In Å, from the slab's nearest atom, with z along the outward normal.", "cell_ang": [[12.048, 0.0, 0.0], [-0.184, 12.041, 0.0], [0.0, 0.0, 32.0]], "adsorbate": ["W 3.50 -1.03 0.85", "Cl 4.00 -3.24 0.78", "Cl 2.77 1.14 0.84", "Cl 2.27 -1.38 2.76", "Cl 1.52 -1.57 -0.39", "Cl 5.33 -0.51 2.03", "Cl 4.54 -0.68 -1.14"], "nearest_atoms_of_the_slab": ["H 0.00 0.00 0.00", "H -0.13 -3.25 0.11", "O 6.47 -4.04 -0.99", "O -0.75 0.62 -0.06", "H 7.80 -1.06 0.11", "O 7.53 -2.00 0.24", "O -0.55 -4.07 -0.17", "O 1.92 -0.17 -3.31", "O 2.18 2.42 -2.21", "O 7.37 -2.00 -2.41", "O 0.34 3.04 -0.52", "O 4.97 -6.11 -0.99", "O 2.17 -2.84 -3.71", "O -1.10 -2.94 -2.52", "Si 1.39 3.71 -1.57", "Si 7.63 -2.92 -1.06", "Si 1.52 -1.45 -4.27"]}}, "orbital_levels_from_the_vacuum_eV": {"about": "A thin slab's edges differ from a thick crystal's, and may be those of either face. An empty level within 1.2 eV of the vacuum is left out.", "r²SCAN+rVV10": {"clean_slab_over_the_whole_zone": {"highest_filled": -8.15, "lowest_empty": -1.94}, "free_adsorbate": {"highest_filled": -8.13, "lowest_empty": -5.73}, "with_the_adsorbate_on_the_mesh": {"highest_filled": -8.14, "lowest_empty": -5.98, "shares_of_those_on_the_adsorbate": [0.07, 0.98]}}, "HSE06": {"clean_slab_over_the_whole_zone": {"highest_filled": -9.09, "lowest_empty": -1.75}, "free_adsorbate": {"highest_filled": -8.75, "lowest_empty": -5.55}, "with_the_adsorbate_on_the_mesh": {"highest_filled": -8.9, "lowest_empty": -5.77, "shares_of_those_on_the_adsorbate": [0.91, 0.98]}}}, "runs_below": "They are those on the slab with its adsorbate, and any that ran out of memory. The references' had like inputs, and are left out with their warnings. The first steps were stopped after six on purpose, which the DFT code can call a failure.", "run_times": ["relaxations with a learned potential, and not DFT (108 atoms): 47 s on one shared H100.", "search for poses with the learned potential PET-MAD-S 1.6.0 and D3 (108 atoms): 1,038 s on 16 vCPUs (Intel Xeon).", "r²SCAN+rVV10 first steps from several poses in the DFT code, 3 runs (108 atoms): 128 to 225 s each on 8 vCPUs (AMD EPYC).", "r²SCAN+rVV10 relaxation, 5 runs (108 atoms): 102 to 260 s each on 8 vCPUs (AMD EPYC).", "r²SCAN+rVV10 single point, 2 runs (108 atoms): 127 to 318 s each on 8 vCPUs (AMD EPYC).", "rev-vdW-DF2 and RPBE single points (108 atoms): 54 s on 8 vCPUs (AMD EPYC).", "HSE06 single point (108 atoms): 20 s on one H200.", "ωB97M-V single point (108 atoms): 23 s on one H200."]}